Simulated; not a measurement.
{"subject": "Diffusion of one Ru adatom at an A step (with a square microfacet) of Ni(111)", "series": ["Adatoms at an A step (with a square microfacet) of Ni(111), in which the adatom changes", "Ru adatoms at an A step (with a square microfacet) of metals' close-packed faces, in which the substrate's metal changes"], "substrate": "The cell has Ni₈₀ and one adatom, in 10.05 × 10.36 Å at 90°, and is 24.1 Å high. It was cut from the fcc crystal (a = 3.554 Å in RPBE), with close-packed rows along x, and its lowest 40 atoms are held. The slab is the vicinal (3 2 2) face, whose straight steps have no kinks and lie only four or five rows apart. In RPBE the slab's moments of over 0.3 μB are all parallel. The clean slab was relaxed in each semilocal method, also from one random shake, which found nothing lower by over 0.02 eV. No other reconstruction was tried, whatever the real face does.", "method": {"RPBE": "Plane-wave PAW in the DFT code, with a cutoff of 420 eV (the middle of a smooth one), 3 × 3 k-points centred on Γ, Gaussian smearing of 0.15 eV extrapolated to zero, and a dipole correction. Spin is collinear, with a free moment. Each site and saddle is converged to 0.03 eV/Å on DFT's own forces, and each saddle's DFT curvature along its path is negative or nearly zero, unless a doubt says otherwise. Forces had an SCF tolerance of 1e-6 eV an atom, which is looser than the default. Each energy had the default, and the program's search for lower electronic states. In a magnetic slab that search keeps the order of the slab's moments.", "r²SCAN+rVV10": "Converged in the same way at its own lattice constant (-2.5%), with a cutoff of 510 eV. Its points began at RPBE's, and it had no search of its own for other sites or paths.", "search": "The learned potential PET-OMat-S v1.0.0, corrected to this case's 38 RPBE points, proposed the structures. From 17 unlike places it found 5 sites and traced 3 paths between sites, and 2 exchanges with one surface atom, of which DFT followed the lowest if it came within about 0.6 eV of the hops. Every energy here is DFT's, but which sites a saddle joins, and the stability of each point in other directions, rest on that corrected potential.", "left_out": "The energies have no zero-point or thermal part, and no spin–orbit coupling. The cell is neutral, and the surface has no defects but those named."}, "known_errors": ["Against 5 measured barriers along steps, r²SCAN+rVV10's median error is 35% (0.27 eV), and against 10 measured Ehrlich–Schwoebel barriers it is 0.15 eV (120% of their mean size), with 0.68 eV the worst. PBEsol's are 39% and 136%, and RPBE's 30% and 98%. Always guessing the median measured value would err by 18% and 0.05 eV (44%), so both miss our marks. It was noticed afterwards that one measured descent probably counts from a trap at the step's brink. Counted so, r²SCAN+rVV10's median error falls to 0.10 eV (85%), which still misses. Real steps have kinks, at which descent can be easier. On flat faces, mostly of metals, r²SCAN+rVV10's barriers have a median error of 26% against 87 measurements, which misses our mark of 20%.", "Against 26 measured adsorption energies of metal atoms, nearly all on metals, r²SCAN+rVV10's median error is 26% (0.53 eV; always guessing the measured median gives 15%), and it binds too strongly in 21. That misses our mark of 10%.", "A harder search from other starts, begun on another potential, was made for 7 random cases of this sort (1 slower one had not ended, and may do worse). It changed none of 27 barriers by over 0.03 eV, and 1 more had a value in only one of the searches. Rearranged structures are only met by chance, and it met one over 0.1 eV below the usual search's lowest in none of those cases.", "In 4 random cases at steps, one more layer with a finer k-mesh and more vacuum changed barriers by a mean of 0.02 eV (4% of their mean size) and at most 0.05 eV, and adsorption energies by a mean of 0.01 eV (1% or less of their mean size) and at most 0.01 eV. It changed one case's Ehrlich–Schwoebel barriers by more, from +0.09 to -0.06 eV by a hop, and from -0.07 to -0.16 by exchange. Wider terraces weren't tried. "], "meanings": "An adsorption energy is from the clean slab and the free atom, and is negative where the atom binds. The terrace's hop runs along the step, between the first and second rows behind the edge's own. A barrier for descending counts from the lowest site at the brink, or from the terrace's if the brink has none. An Ehrlich–Schwoebel barrier is the descent's saddle less that of the terrace's hop. In an exchange the adatom takes the place of an atom of the edge, and pushes it out to the step's foot. Exchange on the terrace and along the foot isn't covered, though on some (100) faces it is the terrace's easier move.", "energies_eV": {"barrier for hopping on the terrace": {"RPBE": 0.066, "r²SCAN+rVV10": 0.137}, "barrier for hopping along the step's foot": {"RPBE": 0.451, "r²SCAN+rVV10": 0.419}, "barrier for descending by a hop": {"RPBE": 0.688, "r²SCAN+rVV10": 0.75}, "Ehrlich–Schwoebel barrier, by a hop": {"RPBE": 0.654, "r²SCAN+rVV10": 0.778}, "barrier for descending by exchange": {"RPBE": 0.117, "r²SCAN+rVV10": 0.18}, "Ehrlich–Schwoebel barrier, by exchange": {"RPBE": 0.083, "r²SCAN+rVV10": 0.209}, "energy at the step's foot, from the terrace": {"RPBE": -1.041, "r²SCAN+rVV10": -1.139}, "adsorption energy at the step's foot": {"RPBE": -4.932, "r²SCAN+rVV10": -5.691}}, "rates_per_second": {"about": "At 25, 100, 250 and 400 °C, for crossing one copy of that saddle from the site that its barrier counts from, by transition-state theory with no tunnelling or recrossing. Every method takes RPBE's prefactors, which treat the adatom alone, on a held slab, as a quantum harmonic oscillator. The prefactors haven't been checked against measurements, and an error of 0.1 eV in a barrier changes a rate 49-fold at 25 °C and 5.6-fold at 400 °C.", "hopping on the terrace": {"prefactor": "2.1e12, 2.1e12, 2.1e12, 2.1e12 (from vibrations of 2.7, 2.7 and 5.6 THz at the site, and 3.5 and 5.6 THz across the saddle)", "RPBE": "1.6e11, 2.7e11, 4.8e11, 6.7e11", "r²SCAN+rVV10": "1.0e10, 2.9e10, 1.0e11, 2.0e11"}, "hopping along the step's foot": {"prefactor": "3.5e12, 3.5e12, 3.5e12, 3.5e12 (from vibrations of 3.2, 3.7 and 5.0 THz at the site, and 3.2 and 5.2 THz across the saddle)", "RPBE": "8.4e4, 2.9e6, 1.6e8, 1.5e9", "r²SCAN+rVV10": "2.9e5, 7.7e6, 3.2e8, 2.6e9"}, "descending by a hop": {"prefactor": "1.6e12, 1.6e12, 1.6e12, 1.6e12 (from vibrations of 1.6, 3.6 and 5.5 THz at the site, and 3.7 and 5.4 THz across the saddle)", "RPBE": "3.7e0, 8.0e2, 3.7e5, 1.1e7", "r²SCAN+rVV10": "3.3e-1, 1.2e2, 9.4e4, 3.8e6"}, "descending by exchange": {"prefactor": "2.1e12, 2.1e12, 2.1e12, 2.1e12 (assumed to be that for hopping on the terrace, so these rates may be tenfold off or more)", "RPBE": "2.2e10, 5.5e10, 1.6e11, 2.8e11", "r²SCAN+rVV10": "1.9e9, 7.7e9, 3.8e10, 9.4e10"}}, "sites_and_saddles_in_RPBE": {"terrace site": {"nearest_neighbours_A": "3 Ni at 2.35", "distance_beyond_the_edge's_row_A": -2.81, "height_over_the_edge's_row_A": 1.87, "most_displaced_atom_of_the_slab": "Ni, by 0.09 Å", "adatom's_Bader_charge_e": 0.05, "adatom's_Hirshfeld_moment_muB_along_the_top_layer's": 2.46, "change_in_the_work_function_eV": -0.42, "atoms_around_the_adatom_A": "Ru 0.00 0.00 0.00; Ni 0.01 1.14 -2.05; Ni -1.32 -1.09 -1.61; Ni 1.33 -1.08 -1.61; Ni 0.00 -3.11 -1.26; Ni -2.51 1.07 -2.03; Ni 2.52 1.07 -2.04; Ni 0.00 -0.76 -3.77"}, "saddle on the terrace": {"energy_over_the_terrace_site_eV": 0.066, "nearest_neighbours_A": "1 Ni at 2.30, 1 Ni at 2.31, 1 Ni at 2.57", "distance_beyond_the_edge's_row_A": -3.25, "height_over_the_edge's_row_A": 1.85, "most_displaced_atom_of_the_slab": "Ni, by 0.17 Å", "adatom's_Bader_charge_e": 0.04, "adatom's_Hirshfeld_moment_muB_along_the_top_layer's": 2.44, "change_in_the_work_function_eV": -0.41, "adatom's_rough_share_of_the_motion_along_the_path": 0.86, "atoms_around_the_adatom_A": "Ru 0.00 0.00 0.00; Ni 0.84 0.73 -2.02; Ni -0.56 -1.62 -1.54; Ni -1.70 0.62 -1.83; Ni 1.96 -1.42 -1.42; Ni -0.48 2.78 -2.37; Ni -3.03 -1.50 -1.52; Ni 0.77 -3.60 -1.17; Ni 3.31 0.65 -1.96; Ni 0.77 -1.20 -3.67"}, "site at the brink": {"energy_over_the_terrace_site_eV": 0.032, "nearest_neighbours_A": "1 Ni at 2.31, 1 Ni at 2.32, 1 Ni at 2.48", "distance_beyond_the_edge's_row_A": -0.82, "height_over_the_edge's_row_A": 1.77, "most_displaced_atom_of_the_slab": "Ni, by 0.29 Å", "adatom's_Bader_charge_e": -0.01, "adatom's_Hirshfeld_moment_muB_along_the_top_layer's": 2.31, "change_in_the_work_function_eV": -0.35, "atoms_around_the_adatom_A": "Ru 0.00 0.00 0.00; Ni 0.94 -1.40 -1.57; Ni -0.50 1.04 -2.00; Ni -1.66 -1.11 -1.47; Ni 1.97 0.87 -1.83; Ni -2.99 0.94 -1.93; Ni -0.46 -0.96 -3.63; Ni 3.36 -1.17 -1.56; Ni 0.80 3.05 -2.36"}, "saddle of the descent by a hop": {"energy_over_the_terrace_site_eV": 0.72, "nearest_neighbours_A": "2 Ni at 2.27", "distance_beyond_the_edge's_row_A": 0.9, "height_over_the_edge's_row_A": 1.64, "most_displaced_atom_of_the_slab": "Ni, by 0.11 Å", "adatom's_Bader_charge_e": 0.08, "adatom's_Hirshfeld_moment_muB_along_the_top_layer's": 2.68, "change_in_the_work_function_eV": -0.44, "adatom's_rough_share_of_the_motion_along_the_path": 0.95, "atoms_around_the_adatom_A": "Ru 0.00 0.00 0.00; Ni -1.35 0.53 -1.75; Ni 1.35 0.53 -1.75; Ni 0.00 2.61 -2.12; Ni 1.26 -1.37 -3.33; Ni -1.26 -1.37 -3.33; Ni 0.00 0.75 -3.85"}, "saddle of the descent by exchange": {"energy_over_the_terrace_site_eV": 0.149, "nearest_neighbours_A": "1 Ni at 2.30, 1 Ni at 2.36, 1 Ni at 2.45, 1 Ni at 2.56", "distance_beyond_the_edge's_row_A": -0.63, "height_over_the_edge's_row_A": 1.4, "most_displaced_atom_of_the_slab": "Ni, by 1.10 Å, with its neighbours 1 Ni at 2.24, 1 Ru at 2.30, 1 Ni at 2.35, 1 Ni at 2.53 Å", "adatom's_Bader_charge_e": -0.04, "adatom's_Hirshfeld_moment_muB_along_the_top_layer's": 2.12, "change_in_the_work_function_eV": -0.24, "adatom's_rough_share_of_the_motion_along_the_path": 0.32, "atoms_around_the_adatom_A": "Ru 0.00 0.00 0.00; Ni -0.70 -1.87 -1.13; Ni 1.06 1.30 -1.66; Ni -1.45 1.20 -1.56; Ni 2.11 -0.86 -1.16; Ni -2.82 -0.84 -1.17; Ni 1.01 -0.70 -3.28; Ni -1.45 -0.70 -3.25; Ni -0.21 3.33 -2.04; Ni -0.22 1.46 -3.75; Ni 3.53 1.19 -1.62"}, "site at the step's foot": {"energy_over_the_terrace_site_eV": -1.041, "nearest_neighbours_A": "2 Ni at 2.43, 2 Ni at 2.47, 1 Ni at 2.52", "distance_beyond_the_edge's_row_A": 2.17, "height_over_the_edge's_row_A": 0.04, "most_displaced_atom_of_the_slab": "Ni, by 0.07 Å", "adatom's_Bader_charge_e": 0.0, "adatom's_Hirshfeld_moment_muB_along_the_top_layer's": 2.11, "change_in_the_work_function_eV": -0.15, "atoms_around_the_adatom_A": "Ru 0.00 0.00 0.00; Ni 1.30 0.18 -2.04; Ni -1.30 0.18 -2.04; Ni 1.27 2.07 -0.43; Ni -1.27 2.07 -0.43; Ni 0.00 -1.93 -1.61; Ni 0.00 2.33 -2.53; Ni 2.52 -1.94 -1.65; Ni -2.52 -1.95 -1.65"}, "saddle along the step's foot": {"energy_over_the_terrace_site_eV": -0.59, "nearest_neighbours_A": "1 Ni at 2.33, 1 Ni at 2.48, 2 Ni at 2.50", "distance_beyond_the_edge's_row_A": 2.62, "height_over_the_edge's_row_A": -0.06, "most_displaced_atom_of_the_slab": "Ni, by 0.21 Å", "adatom's_Bader_charge_e": 0.05, "adatom's_Hirshfeld_moment_muB_along_the_top_layer's": 2.33, "change_in_the_work_function_eV": -0.19, "adatom's_rough_share_of_the_motion_along_the_path": 0.86, "atoms_around_the_adatom_A": "Ru 0.00 0.00 0.00; Ni 0.00 0.70 -2.22; Ni 0.00 2.44 -0.45; Ni 1.26 -1.46 -1.58; Ni -1.26 -1.46 -1.58; Ni 2.51 0.64 -1.99; Ni -2.51 0.64 -1.99; Ni -2.50 2.55 -0.43; Ni 2.50 2.55 -0.43; Ni 0.00 -3.61 -1.22; Ni 1.27 2.80 -2.53; Ni -1.27 2.80 -2.53; Ni 0.00 -1.17 -3.81"}}, "clean_surface": {"work_function_eV": {"RPBE": 4.68, "r²SCAN+rVV10": 4.78}, "largest_Hirshfeld_moment_of_an_atom_muB": {"RPBE": 0.77, "r²SCAN+rVV10": 0.92}}, "free_atom": {"moment_muB": {"RPBE": 4.0, "r²SCAN+rVV10": 4.0}}, "run_times": ["r²SCAN+rVV10 relaxation of a bulk metal in the DFT code (1 atoms): 9 s on 8 vCPUs (AMD EPYC).", "r²SCAN+rVV10 relaxation of a clean slab (80 atoms): 1,512 s on 16 vCPUs (Intel Xeon 6975P-C).", "RPBE relaxation of a bulk metal in the DFT code (1 atoms): 8 s on 8 vCPUs (AMD EPYC).", "RPBE relaxation of a clean slab, 2 runs (80 atoms): 69 to 337 s each on 16 vCPUs (AMD EPYC).", "search for sites and paths on the learned potential PET-OMat-S v1.0.0 (81 atoms): 172 s on 8 vCPUs (AMD EPYC).", "RPBE single points that steer the search in the DFT code, 6 runs (81 atoms): 156 to 491 s each on 16 vCPUs (AMD EPYC 9755, Intel Xeon, Intel Xeon 6975P-C).", "search for sites and paths on the learned potential PET-OMat-S v1.0.0, corrected to the DFT points so far, 5 runs (81 atoms): 113 to 228 s each on 8 vCPUs (AMD EPYC, Intel Xeon).", "RPBE points that settle a minimum, and its search for lower states, in the DFT code, 4 runs (81 atoms): 274 to 884 s each on 16 vCPUs (AMD EPYC, Intel Xeon, Intel Xeon 6975P-C).", "RPBE points that settle a saddle, and its search for lower states, in the DFT code, 4 runs (81 atoms): 323 to 589 s each on 16 vCPUs (AMD EPYC, Intel Xeon, Intel Xeon 6975P-C).", "RPBE single point of a clean slab, with the search for lower states, in the DFT code (80 atoms): 314 s on 16 vCPUs (AMD EPYC).", "RPBE states of a free atom in the DFT code (1 atoms): 16 s on 8 vCPUs (AMD EPYC).", "RPBE single points for the adatom's vibrations in the DFT code, 6 runs (81 atoms): 400 to 2,162 s each on 16 vCPUs (AMD EPYC, AMD EPYC 9755, Intel Xeon).", "r²SCAN+rVV10 single point of a clean slab, with the search for lower states, in the DFT code (80 atoms): 855 s on 16 vCPUs (Intel Xeon).", "r²SCAN+rVV10 states of a free atom in the DFT code (1 atoms): 43 s on 8 vCPUs (AMD EPYC).", "r²SCAN+rVV10 points that settle a minimum, and its search for lower states, in the DFT code, 3 runs (81 atoms): 1,260 to 1,893 s each on 16 vCPUs (AMD EPYC, AMD EPYC 9755, Intel Xeon 6975P-C).", "r²SCAN+rVV10 points that settle a saddle, and its search for lower states, in the DFT code, 4 runs (81 atoms): 750 to 4,311 s each on 16 vCPUs (AMD EPYC, Intel Xeon).", "r²SCAN+rVV10 points that settle a minimum, and its search for lower states, in the DFT code (81 atoms): 97 s on one H100."]}